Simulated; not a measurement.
{"formula": "DyMoO4Br", "space_group": "P-1", "property": "infrared spectrum", "method": {"name": "r²SCAN, from the harmonic vibrations at Γ and the Born charges", "program": "our DFT code", "known_error": "In our tests of r²SCAN on 200 measured infrared and Raman lines of 41 crystals, half of the frequencies were within 1.6% and nine in ten within 7%, soft ones worst, but no intensity was compared with a measurement; none of those tests used our PAW files with 4f in the core."}, "notes": ["By symmetry, the optical modes are 42Ag, seen in Raman spectra alone; and 39Au, seen in infrared spectra alone.", "Only a few kinds of bond are examined in naming a mode's motion, so it may also stretch others.", "The lines are at their harmonic, transverse frequencies. Stability away from Γ wasn't calculated. Intensities are areas, averaged over directions and for a mole of the formula as it's written. A relative one has the largest as 100, and is null where symmetry forbids the line. Only the main shares of the kinetic energy are given.", "The remaining notes are on the crystal's structure and ground state.", "Dy is calculated as trivalent, with its 4f electrons held in the core, so their moment and levels are left out. Its PAW file is pslibrary's, regenerated with an added f projector that was set by agreement with VASP.", "The gap in r²SCAN is usually too narrow, but the 4f levels that are left out, above all Pr's and Tb's, can really lie inside a wide gap, and make the real one narrower still."], "caution": "Some of these results are doubtful; see the notes after them.", "values": {"infrared_active_lines": 39, "strongest_line_cm-1": 739, "its_intensity_km_per_mol": 1407, "total_intensity_km_per_mol": 5574, "highest_polar_longitudinal_frequency_cm-1": 980, "lines": [{"frequency_cm-1": 24, "symmetry": "Au", "relative_intensity": 0, "raman_active": false, "kinetic_energy": "Br 64%, Dy 17%"}, {"frequency_cm-1": 40, "symmetry": "Ag", "relative_intensity": null, "raman_active": true, "kinetic_energy": "Br 67%, Dy 23%"}, {"frequency_cm-1": 46, "symmetry": "Ag", "relative_intensity": null, "raman_active": true, "kinetic_energy": "Dy 48%, Mo 26%, O 18%"}, {"frequency_cm-1": 53, "symmetry": "Ag", "relative_intensity": null, "raman_active": true, "kinetic_energy": "Br 54%, Dy 29%"}, {"frequency_cm-1": 58, "symmetry": "Au", "relative_intensity": 0, "raman_active": false, "kinetic_energy": "Br 58%, Dy 20%"}, {"frequency_cm-1": 59, "symmetry": "Ag", "relative_intensity": null, "raman_active": true, "kinetic_energy": "Br 73%, Dy 16%"}, {"frequency_cm-1": 66, "symmetry": "Ag", "relative_intensity": null, "raman_active": true, "kinetic_energy": "Dy 56%, Mo 22%"}, {"frequency_cm-1": 70, "symmetry": "Au", "relative_intensity": 0, "raman_active": false, "kinetic_energy": "Br 61%, Dy 31%"}, {"frequency_cm-1": 77, "symmetry": "Ag", "relative_intensity": null, "raman_active": true, "kinetic_energy": "Dy 45%, Br 38%"}, {"frequency_cm-1": 82, "symmetry": "Au", "relative_intensity": 0, "raman_active": false, "kinetic_energy": "Dy 41%, Br 27%, Mo 20%"}, {"frequency_cm-1": 88, "symmetry": "Au", "relative_intensity": 0, "raman_active": false, "kinetic_energy": "Br 45%, Dy 28%, Mo 18%"}, {"frequency_cm-1": 94, "symmetry": "Ag", "relative_intensity": null, "raman_active": true, "kinetic_energy": "Dy 55%, Br 17%, Mo 15%"}, {"frequency_cm-1": 103, "symmetry": "Ag", "relative_intensity": null, "raman_active": true, "kinetic_energy": "Mo 31%, O 27%, Dy 27%"}, {"frequency_cm-1": 104, "symmetry": "Au", "relative_intensity": 0, "raman_active": false, "kinetic_energy": "O 35%, Dy 23%, Br 22%"}, {"frequency_cm-1": 108, "symmetry": "Au", "relative_intensity": 1, "raman_active": false, "kinetic_energy": "Dy 35%, O 30%, Br 18%"}, {"frequency_cm-1": 111, "symmetry": "Au", "relative_intensity": 0, "raman_active": false, "kinetic_energy": "Br 44%, O 25%, Dy 18%"}, {"frequency_cm-1": 113, "symmetry": "Ag", "relative_intensity": null, "raman_active": true, "kinetic_energy": "Br 36%, O 25%, Dy 23%"}, {"frequency_cm-1": 116, "symmetry": "Ag", "relative_intensity": null, "raman_active": true, "kinetic_energy": "Br 37%, O 34%, Mo 20%"}, {"frequency_cm-1": 118, "symmetry": "Ag", "relative_intensity": null, "raman_active": true, "kinetic_energy": "O 46%, Mo 23%, Br 19%"}, {"frequency_cm-1": 122, "symmetry": "Au", "relative_intensity": 4, "raman_active": false, "kinetic_energy": "O 33%, Dy 25%, Br 25%"}, {"frequency_cm-1": 128, "symmetry": "Ag", "relative_intensity": null, "raman_active": true, "kinetic_energy": "O 35%, Br 27%, Dy 20%"}, {"frequency_cm-1": 131, "symmetry": "Ag", "relative_intensity": null, "raman_active": true, "kinetic_energy": "O 31%, Dy 26%, Mo 22%"}, {"frequency_cm-1": 134, "symmetry": "Au", "relative_intensity": 4, "raman_active": false, "kinetic_energy": "O 33%, Dy 28%, Mo 20%"}, {"frequency_cm-1": 136, "symmetry": "Au", "relative_intensity": 5, "raman_active": false, "kinetic_energy": "Br 39%, Dy 29%, O 20%"}, {"frequency_cm-1": 140, "symmetry": "Au", "relative_intensity": 6, "raman_active": false, "kinetic_energy": "Br 47%, Dy 25%, O 21%"}, {"frequency_cm-1": 145, "symmetry": "Ag", "relative_intensity": null, "raman_active": true, "kinetic_energy": "Br 41%, Dy 34%, O 19%"}, {"frequency_cm-1": 147, "symmetry": "Ag", "relative_intensity": null, "raman_active": true, "kinetic_energy": "O 36%, Br 26%, Dy 19%"}, {"frequency_cm-1": 151, "symmetry": "Ag", "relative_intensity": null, "raman_active": true, "kinetic_energy": "O 50%, Br 21%, Mo 17%"}, {"frequency_cm-1": 159, "symmetry": "Au", "relative_intensity": 0, "raman_active": false, "kinetic_energy": "Br 39%, Mo 30%, O 21%"}, {"frequency_cm-1": 165, "symmetry": "Ag", "relative_intensity": null, "raman_active": true, "kinetic_energy": "Br 49%, Dy 19%, O 16%"}, {"frequency_cm-1": 169, "symmetry": "Ag", "relative_intensity": null, "raman_active": true, "kinetic_energy": "Dy 33%, Mo 26%, O 23%"}, {"frequency_cm-1": 171, "symmetry": "Au", "relative_intensity": 10, "raman_active": false, "kinetic_energy": "O 47%, Dy 32%, Mo 18%"}, {"frequency_cm-1": 175, "symmetry": "Au", "relative_intensity": 5, "raman_active": false, "kinetic_energy": "Dy 33%, O 33%, Mo 29%"}, {"frequency_cm-1": 178, "symmetry": "Au", "relative_intensity": 0, "raman_active": false, "kinetic_energy": "O 39%, Dy 31%, Mo 24%"}, {"frequency_cm-1": 182, "symmetry": "Ag", "relative_intensity": null, "raman_active": true, "kinetic_energy": "O 38%, Mo 26%, Dy 26%"}, {"frequency_cm-1": 193, "symmetry": "Au", "relative_intensity": 4, "raman_active": false, "kinetic_energy": "O 70%, Mo 15%", "motion": "turns MoO₄ groups"}, {"frequency_cm-1": 194, "symmetry": "Ag", "relative_intensity": null, "raman_active": true, "kinetic_energy": "O 69%, Mo 16%", "motion": "turns MoO₄ groups"}, {"frequency_cm-1": 214, "symmetry": "Au", "relative_intensity": 0, "raman_active": false, "kinetic_energy": "O 86%", "motion": "turns MoO₄ groups"}, {"frequency_cm-1": 221, "symmetry": "Ag", "relative_intensity": null, "raman_active": true, "kinetic_energy": "O 69%, Mo 18%", "motion": "turns MoO₄ groups"}, {"frequency_cm-1": 224, "symmetry": "Ag", "relative_intensity": null, "raman_active": true, "kinetic_energy": "O 78%", "motion": "turns MoO₄ groups"}, {"frequency_cm-1": 227, "symmetry": "Ag", "relative_intensity": null, "raman_active": true, "kinetic_energy": "O 69%, Mo 20%", "motion": "turns MoO₄ groups"}, {"frequency_cm-1": 228, "symmetry": "Au", "relative_intensity": 4, "raman_active": false, "kinetic_energy": "O 74%", "motion": "turns MoO₄ groups"}, {"frequency_cm-1": 231, "symmetry": "Au", "relative_intensity": 2, "raman_active": false, "kinetic_energy": "O 87%", "motion": "turns MoO₄ groups"}, {"frequency_cm-1": 238, "symmetry": "Ag", "relative_intensity": null, "raman_active": true, "kinetic_energy": "O 64%, Mo 18%, Dy 17%", "motion": "stretches Dy–O"}, {"frequency_cm-1": 244, "symmetry": "Au", "relative_intensity": 1, "raman_active": false, "kinetic_energy": "O 68%, Dy 16%", "motion": "turns MoO₄ groups"}, {"frequency_cm-1": 275, "symmetry": "Au", "relative_intensity": 1, "raman_active": false, "kinetic_energy": "O 83%, Mo 15%", "motion": "bends MoO₄ groups"}, {"frequency_cm-1": 279, "symmetry": "Ag", "relative_intensity": null, "raman_active": true, "kinetic_energy": "O 93%", "motion": "bends MoO₄ groups"}, {"frequency_cm-1": 287, "symmetry": "Ag", "relative_intensity": null, "raman_active": true, "kinetic_energy": "O 91%", "motion": "bends MoO₄ groups"}, {"frequency_cm-1": 291, "symmetry": "Au", "relative_intensity": 0, "raman_active": false, "kinetic_energy": "O 90%", "motion": "bends MoO₄ groups"}, {"frequency_cm-1": 295, "symmetry": "Au", "relative_intensity": 1, "raman_active": false, "kinetic_energy": "O 89%", "motion": "bends MoO₄ groups"}, {"frequency_cm-1": 316, "symmetry": "Ag", "relative_intensity": null, "raman_active": true, "kinetic_energy": "O 94%", "motion": "bends MoO₄ groups"}, {"frequency_cm-1": 316, "symmetry": "Au", "relative_intensity": 0, "raman_active": false, "kinetic_energy": "O 90%", "motion": "bends MoO₄ groups"}, {"frequency_cm-1": 319, "symmetry": "Ag", "relative_intensity": null, "raman_active": true, "kinetic_energy": "O 95%", "motion": "bends MoO₄ groups"}, {"frequency_cm-1": 323, "symmetry": "Au", "relative_intensity": 4, "raman_active": false, "kinetic_energy": "O 89%", "motion": "bends MoO₄ groups"}, {"frequency_cm-1": 331, "symmetry": "Ag", "relative_intensity": null, "raman_active": true, "kinetic_energy": "O 90%", "motion": "bends MoO₄ groups"}, {"frequency_cm-1": 334, "symmetry": "Au", "relative_intensity": 1, "raman_active": false, "kinetic_energy": "O 98%", "motion": "bends MoO₄ groups"}, {"frequency_cm-1": 335, "symmetry": "Ag", "relative_intensity": null, "raman_active": true, "kinetic_energy": "O 89%", "motion": "bends MoO₄ groups"}, {"frequency_cm-1": 338, "symmetry": "Au", "relative_intensity": 1, "raman_active": false, "kinetic_energy": "O 88%", "motion": "bends MoO₄ groups"}, {"frequency_cm-1": 351, "symmetry": "Ag", "relative_intensity": null, "raman_active": true, "kinetic_energy": "O 94%", "motion": "bends MoO₄ groups"}, {"frequency_cm-1": 353, "symmetry": "Au", "relative_intensity": 3, "raman_active": false, "kinetic_energy": "O 90%", "motion": "bends MoO₄ groups"}, {"frequency_cm-1": 374, "symmetry": "Ag", "relative_intensity": null, "raman_active": true, "kinetic_energy": "O 96%", "motion": "bends MoO₄ groups"}, {"frequency_cm-1": 393, "symmetry": "Ag", "relative_intensity": null, "raman_active": true, "kinetic_energy": "O 89%", "motion": "bends MoO₄ groups"}, {"frequency_cm-1": 396, "symmetry": "Au", "relative_intensity": 0, "raman_active": false, "kinetic_energy": "O 94%", "motion": "bends MoO₄ groups"}, {"frequency_cm-1": 415, "symmetry": "Au", "relative_intensity": 14, "raman_active": false, "kinetic_energy": "O 83%", "motion": "bends MoO₄ groups"}, {"frequency_cm-1": 421, "symmetry": "Ag", "relative_intensity": null, "raman_active": true, "kinetic_energy": "O 85%", "motion": "bends MoO₄ groups"}, {"frequency_cm-1": 739, "symmetry": "Au", "relative_intensity": 100, "raman_active": false, "kinetic_energy": "O 80%, Mo 20%", "motion": "stretches Mo–O antisymmetrically"}, {"frequency_cm-1": 743, "symmetry": "Ag", "relative_intensity": null, "raman_active": true, "kinetic_energy": "O 80%, Mo 20%", "motion": "stretches Mo–O antisymmetrically"}, {"frequency_cm-1": 790, "symmetry": "Ag", "relative_intensity": null, "raman_active": true, "kinetic_energy": "O 82%, Mo 18%", "motion": "stretches Mo–O antisymmetrically"}, {"frequency_cm-1": 791, "symmetry": "Au", "relative_intensity": 13, "raman_active": false, "kinetic_energy": "O 82%, Mo 18%", "motion": "stretches Mo–O antisymmetrically"}, {"frequency_cm-1": 823, "symmetry": "Ag", "relative_intensity": null, "raman_active": true, "kinetic_energy": "O 80%, Mo 20%", "motion": "stretches Mo–O antisymmetrically"}, {"frequency_cm-1": 839, "symmetry": "Au", "relative_intensity": 82, "raman_active": false, "kinetic_energy": "O 81%, Mo 19%", "motion": "stretches Mo–O antisymmetrically"}, {"frequency_cm-1": 843, "symmetry": "Ag", "relative_intensity": null, "raman_active": true, "kinetic_energy": "O 80%, Mo 20%", "motion": "stretches Mo–O antisymmetrically"}, {"frequency_cm-1": 854, "symmetry": "Au", "relative_intensity": 13, "raman_active": false, "kinetic_energy": "O 80%, Mo 20%", "motion": "stretches Mo–O antisymmetrically"}, {"frequency_cm-1": 860, "symmetry": "Ag", "relative_intensity": null, "raman_active": true, "kinetic_energy": "O 80%, Mo 20%", "motion": "stretches Mo–O antisymmetrically"}, {"frequency_cm-1": 875, "symmetry": "Au", "relative_intensity": 94, "raman_active": false, "kinetic_energy": "O 82%, Mo 18%", "motion": "stretches Mo–O antisymmetrically"}, {"frequency_cm-1": 893, "symmetry": "Ag", "relative_intensity": null, "raman_active": true, "kinetic_energy": "O 82%, Mo 18%", "motion": "stretches Mo–O antisymmetrically"}, {"frequency_cm-1": 939, "symmetry": "Au", "relative_intensity": 2, "raman_active": false, "kinetic_energy": "O 85%, Mo 15%", "motion": "stretches Mo–O antisymmetrically"}, {"frequency_cm-1": 953, "symmetry": "Au", "relative_intensity": 8, "raman_active": false, "kinetic_energy": "O 98%", "motion": "stretches Mo–O symmetrically"}, {"frequency_cm-1": 954, "symmetry": "Ag", "relative_intensity": null, "raman_active": true, "kinetic_energy": "O 99%", "motion": "stretches Mo–O symmetrically"}, {"frequency_cm-1": 957, "symmetry": "Au", "relative_intensity": 5, "raman_active": false, "kinetic_energy": "O 98%", "motion": "stretches Mo–O symmetrically"}, {"frequency_cm-1": 963, "symmetry": "Ag", "relative_intensity": null, "raman_active": true, "kinetic_energy": "O 99%", "motion": "stretches Mo–O symmetrically"}]}, "structure": {"cell": {"a": 6.895, "b": 7.209, "c": 10.859, "alpha": 103.78, "beta": 107.73, "gamma": 94.25}, "sites": [["Dy", "2i", 0.1171, 0.3406, 0.2334], ["Dy", "2i", 0.157, 0.1112, 0.7321], ["Mo", "2i", 0.2279, 0.8151, 0.1335], ["Mo", "2i", 0.2723, 0.5898, 0.6269], ["O", "2i", 0.0956, 0.0127, 0.1814], ["O", "2i", 0.134, 0.639, 0.1997], ["O", "2i", 0.1563, 0.7855, 0.702], ["O", "2i", 0.1611, 0.7326, 0.9589], ["O", "2i", 0.1679, 0.5065, 0.4503], ["O", "2i", 0.2246, 0.4043, 0.6983], ["O", "2i", 0.462, 0.3462, 0.3311], ["O", "2i", 0.5046, 0.1205, 0.7946], ["Br", "2i", 0.2391, 0.0005, 0.4799], ["Br", "2i", 0.3136, 0.284, 0.0195]], "relaxed_in": "r²SCAN", "starting_structure": "a calculated one from the Materials Project"}, "ground_state": {"method": "r²SCAN", "program": "our DFT code", "energy_above_hull_meV_per_atom": 0, "magnetic_order_without_4f_moments": "none"}, "notes_on_the_results": {"notes": ["The second strongest line, at 875 cm⁻¹, is 94% as strong as the strongest, so a small error could make them change places.", "The Born charges, as means over directions and each element's atoms, are 4.64 for Dy, 4.56 for Mo, −2.01 for O and −1.17 for Br. A line's dipole needn't follow from the mean Born charges, since their principal values run from −4.38 to −0.70 for O and from −1.87 to −0.73 for Br.", "The remaining notes are on the crystal's structure and ground state.", "Learned potentials relaxed some other structures of this formula and put them higher, and DFT didn't calculate them, so one may still be lower."]}, "run_times": {"this_property": ["Our DFT code, r²SCAN DFPT Γ-point phonons, permittivity and Born charges with their ground state (28 atoms, 40 k-points, 96-point k-mesh for the field's response in a reduced basis): 1.7 h on 16 vCPUs (Intel Xeon)."]}}